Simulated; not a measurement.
{"formula": "La2MnZrS6", "space_group": "P2_1/c", "property": "refractive index and optical absorption", "method": {"name": "r²SCAN by independent particles, moved to HSE06's gap, without excitons, local fields, phonons or spin–orbit coupling", "program": "dft", "known_error": "We have no test on magnets, and in our tests on 54 other crystals with direct gaps over 1.2 eV, it missed the refractive index measured below the gap by 3% on average."}, "notes": ["In a magnet one shift for all transitions is crude, and those within an ion's own shell, which colour many such crystals, are missing. r²SCAN misplaces the f levels of La, so the transitions from or to them are unreliable.", "The onsets share the error of HSE06's gap. In our tests on eight chalcogenides of divalent manganese, HSE06 missed the measured gap by 0.3 eV on average, and was about 1 eV too narrow in the one oxide.", "The remaining notes are on the crystal's structure and ground state.", "r²SCAN can choose the wrong magnetic order, or give one to a crystal that really has none."], "caution": "The crystal's structure or ground state is in some doubt; see the notes after the results.", "values": {"refractive_index_at_long_wavelengths": 2.69, "electronic_permittivity": 7.21, "refractive_index_at_589_nm": 2.95, "refractive_index_at_589_nm_by_polarisation": {"at 23° from a": 2.89, "at 57° from c": 2.94, "along b": 3.03}, "birefringence_at_long_wavelengths": 0.086, "birefringence_at_589_nm": 0.141, "abbe_number": null, "onset_of_direct_absorption_at_1_per_μm_eV": 2.5, "onset_above_band_gap_eV": 0.25, "onset_of_direct_absorption_at_10_per_μm_eV": 2.81, "direct_absorption_at_589_nm_per_μm": 0, "efficiency_of_an_ideal_solar_cell_0.5_μm_thick_by_direct_absorption_percent": 11.1}, "structure": {"cell": {"a": 6.564, "b": 7.227, "c": 11.515, "beta": 123.81}, "sites": [["La", "4e", 0.2122, 0.0958, 0.7467], ["Mn", "2a", 0, 0, 0], ["Zr", "2d", 0.5, 0, 0.5], ["S", "4e", 0.1252, 0.1863, 0.4435], ["S", "4e", 0.2632, 0.6914, 0.4418], ["S", "4e", 0.3657, 0.0314, 0.2472]], "relaxed_in": "r²SCAN", "starting_structure": "a calculated one from the Alexandria database"}, "ground_state": {"method": "r²SCAN", "program": "dft", "energy_above_hull_meV_per_atom": 15, "magnetic_order": "antiferromagnetic"}, "notes_on_the_results": {"notes": ["Every transition is moved up by 0.87 eV, which makes the least direct gap 2.45 eV, as in HSE06. The band gap in HSE06 is 2.25 eV, and without phonons nothing is absorbed between the two.", "The transition across r²SCAN's least direct gap is forbidden or nearly so: its Kane energy 2|p|²/m is under 0.01 eV. The first transition at that point whose mean Kane energy is 1 eV or more lies 0.84 eV higher.", "Some polarisation reaches 1 per μm at 2.48 eV, and at 2.60 eV all of them do, a spread of 0.12 eV. The first polarisation lies at 34° from b and the last at 25° from a, 75° apart.", "Up to 9 eV, the mean ε₂, smoothed, has peaks of 8.0 at 5.0 eV and 8.0 at 6.6 eV.", "The mean index rises by 0.3882 from 656 to 486 nm, for an Abbe number of 5.0, which doesn't count, since the crystal absorbs at or near those wavelengths.", "Sunlight (AM1.5G) offers 9.8 mA/cm² above the band gap of 2.25 eV, of which a film 500 nm thick on a mirror, with no reflection at its front, absorbs 6.2 by direct transitions. With only the radiative loss of a perfect absorber with that gap, a film's efficiency would be 11.1%.", "The remaining notes are on the crystal's structure and ground state.", "Without a U, the gap in r²SCAN of a compound with moments on an open d shell can be several times too narrow."]}, "run_times": {"this_property": ["HSE06 single point with band energies (40 atoms, 9 k-points, bands at 8 k-points, spin-polarised): 2.3 min on 32 vCPUs (AMD EPYC).", "r²SCAN single point with independent-particle optics, 2 runs (40 atoms, 48 k-points, spin-polarised): 1.8 min (1 k-point for the optics, 202 empty bands) and 2.2 h (304 empty bands) on 16 vCPUs (AMD EPYC).", "Together these used 37 vCPU-hours."]}}